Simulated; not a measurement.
{"formula": "Ni3TeO6", "space_group": "R3", "property": "relaxed structure and ground state", "method": {"name": "HSEsol", "program": "dft", "in_general": "The crystal is relaxed with density functional theory in a plane-wave PAW code, using HSEsol, a hybrid of PBEsol with a quarter of exact exchange at short range, with spin. DFT starts from a learned potential's guess (PET-MAD or PET-OMat) where that lies near the starting structure, and from the starting structure too where the guess goes far. A few collinear magnetic orders are tried wherever a moment survives, and the relaxation keeps the starting symmetry unless such an order lowers it. All this is at 0 K, for perfectly ordered crystals, without zero-point energy, spin–orbit coupling, a Hubbard U or long-range dispersion forces. Here r²SCAN relaxes each crystal first and searches its magnetic orders. HSEsol then relaxes it again on a coarser k-mesh, and its energy is corrected to the usual mesh by the change that r²SCAN shows between the two. In HSE06, where we tested it, that leaves an error of about 2 meV per atom in an insulator, and up to 20 in a metal. Where both functionals give a crystal no moments and a gap of over 0.15 eV, and r²SCAN shows that the coarser mesh displaces its structure, that is corrected in the same way.", "caveats": ["Elemental Ni's magnetic order and energy are in doubt, since its d orbitals have several states. In our tests in HSE06, a ferromagnet of lower symmetry lay 0.05 eV per atom below the cubic one that was compared.", "HSEsol keeps HSE06's screening length, which HSE06's authors chose partly by its agreement with 13 solids' measured band gaps, and this crystal may have been among them."]}, "notes": ["Elemental Ni's magnetic order and energy are in doubt, since its d orbitals have several states. In our tests in HSE06, a ferromagnet of lower symmetry lay 0.05 eV per atom below the cubic one that was compared."], "structure": {"cell": {"a": 5.054, "c": 13.649}, "sites": [["Ni", "3a", 0, 0, 0], ["Ni", "3a", 0, 0, 0.2018], ["Ni", "3a", 0, 0, 0.4935], ["Te", "3a", 0, 0, 0.6937], ["O", "9b", 0.0305, 0.6909, 0.7637], ["O", "9b", 0.0404, 0.3704, 0.2691]], "relaxed_in": "HSEsol", "starting_structure": "a measured one from the Crystallography Open Database", "before_relaxation": {"space_group": "R3", "cell": {"a": 5.109, "c": 13.767}, "sites": [["Ni", "3a", 0, 0, 0], ["Ni", "3a", 0, 0, 0.2017], ["Ni", "3a", 0, 0, 0.4939], ["Te", "3a", 0, 0, 0.6958], ["O", "9b", 0.032, 0.6917, 0.7659], ["O", "9b", 0.04, 0.3702, 0.2718]]}}, "values": {"volume_Å3_per_atom": 10.06, "density_g_per_cm3": 6.59, "formation_energy_eV_per_atom": -1.354, "band_gap_eV": 3.51, "least_direct_gap_eV": 3.59, "magnetic_order": "antiferromagnetic", "net_spin_moment_μB_per_formula_unit": 0.0, "largest_atomic_spin_moment_μB": 1.7}, "measured": ["Measured at 292 K: a = 5.109 Å and c = 13.767 Å (Becker and Berger, Acta Crystallographica E, 2006; COD 2211031). The relaxed volume is 3.0% smaller. In the measured cell, the relaxed fractional coordinates put every atom within 0.03 Å of its measured place."], "notes_on_the_results": {"notes": ["Relaxed Ni₃TeO₆: space group R3, 10 atoms in the primitive cell, 10.06 Å³ per atom, 6.59 g/cm³", "Neighbours: Ni1 has 6 O (3 at 2.00 and 3 at 2.07 Å) [NiO₆ octahedron, angles 81 to 102°]. Ni2 has 6 O (3 at 2.00 and 3 at 2.14 Å) [NiO₆ octahedron, angles 80 to 101°]. Ni3 has 6 O (3 at 2.02 and 3 at 2.10 Å) [NiO₆ octahedron, angles 76 to 103°]. Te has 6 O (3 at 1.90 and 3 at 1.94 Å) [TeO₆ octahedron, angles 83 to 97°]. O1 has 1 Te at 1.90 Å and 3 Ni (1 at 2.02, 1 at 2.07 and 1 at 2.14 Å). O2 has 1 Te at 1.94 Å and 3 Ni (2 at 2.00 and 1 at 2.10 Å). The shortest Ni–Ni distance is 2.75 Å.", "Formation energy: −1.354 eV per atom, from ferromagnetic fcc Ni (space group Fm-3m), trigonal Te (space group P3_121) and O₂ molecules.", "Magnetism: undecided, since the lowest states are too close to rank with confidence. One has a net moment of 2.0 μB per formula unit, and the results here are for another, which is antiferromagnetic, with no net moment. That doubt is from r²SCAN's search. Spins are parallel out to 2.97 Å, and opposed in all of the Ni1–Ni2 pairs at 3.43 Å and in none of the Ni1–Ni3 pairs at 3.65 Å. The spins form (001) layers 2.1 to 2.5 Å apart, two up and two down. The moments within atomic spheres, whose radii are about 0.4 of each atom's shortest bond and so grow with it, are Ni1 ±1.68, Ni2 ±1.70, Ni3 ±1.69, O1 ±0.11, O2 ±0.04 μB. r²SCAN searched the magnetic orders from 17 collinear starts, and its best with opposed spins was then relaxed in HSEsol, as were parallel spins. In HSEsol it lies 9.2 meV per Ni below them. In r²SCAN itself, the best order with opposed spins lies 17.8 meV per Ni below parallel spins.", "r²SCAN had relaxed the crystal to 10.34 Å³ per atom.", "Band gap (HSEsol): 3.51 eV, indirect. The least direct gap is 3.59 eV. That is in the zone of the magnetic cell, which is twice as large as the crystal's primitive cell and folds its bands. On this structure r²SCAN's gap is 2.04 eV, and its least direct gap is 2.10 eV."]}, "run_times": {"this_calculation": ["r²SCAN single point, 24 runs: from 4 s (10 atoms, 4×4×4 k-mesh, light settings) to 2.6 min (20 atoms, 256 k-points, spin-polarised) on 4 vCPUs, summing to 8.5 min.", "r²SCAN single point, 2 runs (spin-polarised): 7 s (10 atoms, 432 k-points) and 12 s (20 atoms, 242 k-points) on 16 vCPUs (AMD EPYC).", "r²SCAN relaxation, 3 runs (spin-polarised): from 10 s (10 atoms, 98 k-points, 5 steps) to 34 s (20 atoms, 49 k-points, 5 steps) on 4 vCPUs, summing to 67 s.", "HSEsol single point, 4 runs (spin-polarised): from 46 s (10 atoms, 4×4×4 k-mesh) to 2.2 min (20 atoms, 32 k-points) on 16 vCPUs (AMD EPYC), summing to 6.0 min.", "PBEsol+U single point, 2 runs (spin-polarised): 4 s (10 atoms, 3×3×3 k-mesh) and 20 s (20 atoms, 16 k-points) on 4 vCPUs (AMD EPYC).", "HSEsol relaxation, 2 runs (spin-polarised, 5 steps): 2.1 min (10 atoms, 4×4×4 k-mesh) and 5.0 min (20 atoms, 32 k-points) on 16 vCPUs (AMD EPYC).", "r²SCAN single point with band energies, 3 runs (20 atoms, 242 k-points, spin-polarised): from 17 s (bands at 18 k-points) to 27 s (bands at 15 k-points) on 16 vCPUs (AMD EPYC), summing to 65 s.", "HSEsol single point with band energies (20 atoms, 32 k-points, bands at 3 k-points, spin-polarised): 98 s on 16 vCPUs (AMD EPYC).", "Together these used 4.9 vCPU-hours."]}}